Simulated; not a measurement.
{"formula": "MnSiO3", "space_group": "P2_1/c", "property": "relaxed structure and ground state", "method": {"name": "SCAN", "program": "VASP 6.6.1", "in_general": "The crystal is relaxed with density functional theory in VASP, a plane-wave PAW code, using SCAN, a meta-GGA functional, with spin. DFT starts from a learned potential's guess (PET-MAD or PET-OMat) where that lies near the starting structure, and from the starting structure too where the guess goes far. A few collinear magnetic orders are tried wherever a moment survives, and the relaxation keeps the starting symmetry unless such an order lowers it. All this is at 0 K, for perfectly ordered crystals, without zero-point energy, spin–orbit coupling, a Hubbard U or long-range dispersion forces. VASP gives the energies, forces and stresses, and our own optimiser moves the atoms and the cell, with the stress corrected for the finite cutoff."}, "values": {"volume_Å3_per_atom": 11.48, "density_g_per_cm3": 3.79, "formation_energy_eV_per_atom": -2.587, "band_gap_eV": 2.57, "least_direct_gap_eV": 2.57, "magnetic_order": "antiferromagnetic", "net_spin_moment_μB_per_formula_unit": 0.0, "largest_atomic_spin_moment_μB": 4.18}, "structure": {"cell": {"a": 9.511, "b": 9.284, "c": 5.325, "beta": 102.44}, "sites": [["Mn", "4e", 0.2497, -0.0001, 0.4953], ["Mn", "4e", 0.2498, 0.645, 0.4962], ["Si", "4e", 0.0506, 0.1662, 0.7869], ["Si", "4e", 0.4508, 0.1654, 0.2217], ["O", "4e", 0.1035, 0.2227, 0.0843], ["O", "4e", 0.1243, 0.6636, 0.7798], ["O", "4e", 0.1266, 0.0144, 0.7575], ["O", "4e", 0.3744, 0.6643, 0.2125], ["O", "4e", 0.3764, 0.0112, 0.2374], ["O", "4e", 0.3956, 0.2681, 0.4327]], "relaxed_in": "SCAN", "starting_structure": "a measured one from the Crystallography Open Database", "before_relaxation": {"space_group": "P2_1/c", "cell": {"a": 9.627, "b": 9.179, "c": 5.298, "beta": 103.29}, "sites": [["Mn", "4e", 0.2465, 0.0181, 0.4757], ["Mn", "4e", 0.249, 0.6507, 0.4809], ["Si", "4e", 0.0498, 0.1646, 0.805], ["Si", "4e", 0.4569, 0.1615, 0.2431], ["O", "4e", 0.1017, 0.2106, 0.1166], ["O", "4e", 0.1226, 0.659, 0.768], ["O", "4e", 0.1294, 0.0185, 0.7544], ["O", "4e", 0.3709, 0.6587, 0.1921], ["O", "4e", 0.3794, 0.0058, 0.2156], ["O", "4e", 0.3976, 0.2367, 0.4846]]}}, "measured": ["Measured at an unlisted temperature: a = 9.627 Å, b = 9.179 Å, c = 5.298 Å and β = 103.29° (Tokonami et al., Mineralogical Journal 9, 424, 1979; COD 1544671). That crystal was made under high pressure. The relaxed volume is 0.8% larger. In the measured cell, the relaxed fractional coordinates put the farthest atom 0.40 Å from its measured place."], "notes_on_the_results": {"notes": ["Relaxed MnSiO₃: space group P2_1/c, 40 atoms in the primitive cell, 11.48 Å³ per atom, 3.79 g/cm³", "Neighbours: Mn1 has 5 O (4 at 2.01 to 2.12 and 1 at 2.90 Å) [1 more O at 3.01 Å]. Mn2 has 6 O at 2.12 to 2.31 Å [MnO₆ octahedron, angles 79 to 99°]. Si1 and Si2 have 4 O at 1.61 to 1.65 Å [SiO₄ tetrahedron, angles 106 to 115°]. O1 has 2 Si at 1.64 and 1.65 Å (139° apart). O2 and O4 have 1 Si at 1.62 Å and 3 Mn at 2.11 to 2.31 Å. O3 and O5 have 1 Si at 1.61 Å and 2 Mn at 2.01 to 2.13 Å. O6 has 2 Si at 1.64 Å (141° apart) and 1 Mn at 2.90 Å. The shortest Mn–Mn distance is 2.98 Å, Mn–Si 3.06 Å and Si–Si 3.08 Å.", "DFT ends in this structure both from the starting structure and from a learned potential's guess.", "Formation energy: −2.587 eV per atom, from antiferromagnetic δ-Mn (space group Im-3m, not its usual form), Si (space group Fd-3m) and O₂ molecules.", "Magnetism: antiferromagnetic, with no net moment. Spins are opposed in all of the Mn1–Mn2 pairs at 2.98 Å and in all at 3.30 Å. The moments within atomic spheres, whose radii are about 0.4 of each atom's shortest bond and so grow with it, are Mn1 ±4.00, Mn2 ±4.18 μB.", "This is the lowest state found from 44 collinear starts. On one structure close to the final one, rougher runs with fewer k-points give the states these energies in meV per Mn, by the share of pairs that are opposed: this order (all of Mn1–Mn2 at 2.98 Å, all at 3.30 Å, all of Mn1–Mn1 at 4.74 Å and all at 4.77 Å), −40; all of Mn1–Mn2 at 2.98 Å, all at 3.30 Å, half of Mn1–Mn1 at 4.74 Å and half at 4.77 Å, −40; all of Mn1–Mn2 at 2.98 Å, all at 3.30 Å, none of Mn1–Mn1 at 4.74 Å and all at 4.77 Å, −39; parallel, 0. With each relaxed and with the full k-points, this state lies 31 meV per Mn below parallel spins. The list leaves out further states, from −39 up.", "Band gap (SCAN): 2.57 eV, direct, at Γ."]}, "run_times": {"this_calculation": ["The learned potential PET-OMat, first guess at the structure, which DFT may not use (40 atoms): 13 s on 4 vCPUs (Intel Xeon).", "VASP, SCAN single point, 50 runs (spin-polarised): from 6.5 min (40 atoms, 12 k-points, light settings) to 1.8 h (80 atoms, 16 k-points, light settings) on 16 vCPUs, summing to 17 h.", "The learned potential PET-OMat, finite-difference Hessian to precondition DFT's relaxation, 7 runs (40 atoms): 14 to 23 s each on 4 vCPUs, summing to 1.9 min.", "VASP, SCAN relaxation, 7 runs (40 atoms, spin-polarised): from 32 min (12 k-points, 5 steps) to 74 min (12 k-points, 7 steps) on 32 vCPUs, summing to 6.3 h.", "VASP, SCAN single point with band energies (40 atoms, 54 k-points, bands at 71 k-points, spin-polarised): 58 min on 32 vCPUs (AMD EPYC).", "Together these used 498 vCPU-hours."]}}